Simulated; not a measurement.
{"formula": "CdCr2Se4", "space_group": "Fd-3m", "property": "the elastic constants, and the bulk, shear and Young's moduli", "method": {"name": "small strains, starting from the crystal as relaxed in r²SCAN", "program": "VASP 6.6.1", "run_in": "r²SCAN", "as_run": ["VASP strained the relaxed crystal, in r²SCAN."], "in_general": "The cell is strained slightly along each independent direction, its atoms are relaxed, and the elastic constants are read from the stresses, in the ground state's own method and magnetic order. The moduli are Hill's means for a dense polycrystal at 0 K. They say how a perfect crystal gives at first, and nothing of when it yields or breaks. Our DFT code, VASP or ABINIT gives the forces and stresses, and our own scripts fit the constants to them. Outside our DFT code they also relax the atoms, and they correct VASP's stress for its cutoff."}, "notes": ["VASP strained the relaxed crystal, in r²SCAN."], "structure": {"origin_choice": 2, "cell": {"a": 10.806}, "sites": [["Cd", "8a", 0.125, 0.125, 0.125], ["Cr", "16d", 0.5, 0.5, 0.5], ["Se", "32e", 0.2645, 0.2645, 0.2645]], "relaxed_in": "r²SCAN", "starting_structure": "a measured one from the Crystallography Open Database"}, "values": {"bulk_modulus_in_GPa": 74, "shear_modulus_in_GPa": 28, "Young's_modulus_in_GPa": 75}, "notes_on_the_results": {"notes": ["Elastic constants in GPa (atoms relaxed under strains of about 1%): C₁₁ = 97.9, C₁₂ = 61.4, C₄₄ = 37.5.", "A polycrystal, by Hill's mean: bulk modulus 73.6 GPa, shear modulus 28.1 GPa, Young's modulus 74.8 GPa, Poisson's ratio 0.33."]}, "run_times": {"this_calculation": ["The learned potential PET-OMat, finite-difference Hessian to precondition DFT's relaxation, 3 runs (14 atoms): 11 to 12 s each on 4 vCPUs (AMD EPYC), summing to 34 s.", "VASP, r²SCAN relaxation in a fixed cell for the elastic constants, 2 runs (14 atoms, 6×6×6 k-mesh, spin-polarised, 3 steps): 18 to 21 min each on 32 vCPUs.", "VASP, r²SCAN relaxation in a fixed cell for the elastic constants (14 atoms, 6×6×6 k-mesh, spin-polarised, 2 steps): 11 min on 16 vCPUs (Intel Xeon).", "Together these used 24 vCPU-hours."]}}